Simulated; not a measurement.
{"formula": "AlP", "space_group": "F-43m", "property": "the elastic constants, and the bulk, shear and Young's moduli", "method": {"name": "small strains, starting from the crystal as relaxed in PBE+D3", "program": "our DFT code", "run_in": "PBE+D3", "as_run": ["Our DFT code strained the relaxed crystal, in PBE+D3."], "in_general": "The cell is strained slightly along each independent direction, its atoms are relaxed, and the elastic constants are read from the stresses, in the ground state's own method and magnetic order. The moduli are Hill's means for a dense polycrystal at 0 K. They say how a perfect crystal gives at first, and nothing of when it yields or breaks. Our DFT code, VASP or ABINIT gives the forces and stresses, and our own scripts fit the constants to them. Outside our DFT code they also relax the atoms, and they correct VASP's stress for its cutoff."}, "notes": ["Our DFT code strained the relaxed crystal, in PBE+D3."], "values": {"bulk_modulus_in_GPa": 88, "shear_modulus_in_GPa": 47, "Young's_modulus_in_GPa": 120}, "structure": {"cell": {"a": 5.453}, "sites": [["Al", "4a", 0, 0, 0], ["P", "4c", 0.25, 0.25, 0.25]], "relaxed_in": "PBE+D3", "starting_structure": "a measured one from the Crystallography Open Database"}, "notes_on_the_results": {"notes": ["Elastic constants in GPa (atoms relaxed under strains of about 1%): C₁₁ = 130, C₁₂ = 67.6, C₄₄ = 61.8.", "A polycrystal, by Hill's mean: bulk modulus 88.5 GPa, shear modulus 47.1 GPa, Young's modulus 120 GPa, Poisson's ratio 0.27."]}, "run_times": {"this_calculation": ["Our DFT code, PBE+D3 relaxation in a fixed cell for the elastic constants, 2 runs (2 atoms, 432 k-points, 3 steps): 2 s each on 4 vCPUs (Intel Xeon)."]}}